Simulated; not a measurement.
{"formula": "Ca3Se2S", "space_group": "P-3m1", "property": "dielectric response", "method": {"name": "r²SCAN perturbation theory for the field, and r²SCAN+rVV10 finite displacements for the vibrations, at 0 K", "program": "dft", "known_error": "In our tests against measurements, in r²SCAN, electronic permittivities of main-group and closed-shell compounds were typically 4% too high (65 crystals), and static ones under 20 were 4% off (85, mostly measured at room temperature)."}, "notes": ["The indices and the reflectance, at normal incidence, hold well below the gap and above the vibrations, and the polarisability is by Clausius and Mossotti's relation. A single permittivity is a mean over directions, and the single index and the reflectance follow from the mean electronic permittivity. The principal indices are listed lowest first, and the birefringence is their spread.", "Tensors have x along a and y in the plane of a and b, and a Born tensor is that of the atom at its site's listed position, with a row for each direction of the field. An element's sites are numbered in the structure's order.", "The listed frequencies are harmonic, at Γ and transverse, with each degenerate set given once. Stability away from Γ wasn't calculated.", "The remaining notes are on the crystal's structure and ground state.", "The gap in r²SCAN+rVV10 is typically 20 to 30% too narrow, by our tests."], "structure": {"cell": {"a": 4.122, "c": 10.1}, "sites": [["Ca", "1a", 0, 0, 0], ["Ca", "2d", "1/3", "2/3", 0.341], ["Se", "2d", "1/3", "2/3", 0.8296], ["S", "1b", 0, 0, 0.5]], "relaxed_in": "r²SCAN+rVV10", "starting_structure": "a calculated one from the Open Quantum Materials Database"}, "values": {"static_permittivity": 10.7, "electronic_permittivity": 4.96, "ionic_permittivity": 5.78, "refractive_index": 2.23, "principal_refractive_indices": [2.224, 2.229, 2.229], "birefringence": 0.005, "reflectance_below_the_gap": 0.145, "electronic_polarisability_Å3_per_formula_unit": 20.2, "static_permittivity_tensor": [[10.7, 0, 0], [0, 10.7, 0], [0, 0, 10.7]], "electronic_permittivity_tensor": [[4.97, 0, 0], [0, 4.97, 0], [0, 0, 4.95]], "born_charges_e": [{"site": "Ca1", "mean": 2.29, "tensor": [[2.3, 0, 0], [0, 2.3, 0], [0, 0, 2.26]]}, {"site": "Ca2", "mean": 2.35, "tensor": [[2.34, 0, 0], [0, 2.34, 0], [0, 0, 2.37]]}, {"site": "Se", "mean": -2.28, "tensor": [[-2.29, 0, 0], [0, -2.29, 0], [0, 0, -2.27]]}, {"site": "S", "mean": -2.42, "tensor": [[-2.4, 0, 0], [0, -2.4, 0], [0, 0, -2.46]]}], "infrared_active_frequencies_cm-1": [122, 171, 183, 209, 215, 293], "permittivity_that_each_adds": [0.09, 0.48, 1.33, 1.37, 2.44, 0.08], "other_optical_frequencies_cm-1": [101, 142, 174, 272], "highest_polar_longitudinal_frequency_cm-1": 318}, "ground_state": {"method": "r²SCAN+rVV10", "program": "dft", "energy_above_hull_meV_per_atom": 6, "magnetic_order": "none"}, "notes_on_the_results": {"notes": ["Of the 5.78 that the ions add to the mean permittivity, 2.44 comes from the vibration at 215 cm⁻¹ (kinetic energy 59% S and 39% Ca), 1.37 from that at 209 cm⁻¹ (58% Ca and 35% S) and 1.33 from that at 183 cm⁻¹ (66% Ca and 30% Se). The lowest vibration that adds 0.1 or more is at 171 cm⁻¹ (44% Ca, 38% Se and 18% S), and adds 0.48. The polar vibrations' mean frequency, weighted by what each adds and taken over inverse squares, is 201 cm⁻¹.", "The lowest optical vibration's kinetic energy is 75% Se and 25% Ca, and the highest one's 59% Ca and 36% S.", "The structure's symmetry forbids piezoelectricity."]}, "run_times": {"this_property": ["r²SCAN+rVV10 finite-difference Γ-point phonons with their ground state (6 atoms, 72 k-points): 20 s on 16 vCPUs (Intel Xeon).", "r²SCAN DFPT permittivity and Born charges with their ground state (6 atoms, 72 k-points, further k-points of its own for the field's response): 20 s on 4 vCPUs (AMD EPYC).", "Together these used 6.7 vCPU-minutes."]}}